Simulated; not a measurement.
{"formula": "RbHgClF2", "space_group": "P4/mmm", "property": "effective masses", "method": {"name": "r²SCAN without spin–orbit coupling or phonons, as the bare bands' conductivity masses, averaged over each edge's carriers at 300 K", "program": "The DFT code and BoltzTraP2 26.3.1"}, "notes": ["A carrier's mass is the harmonic mean over directions.", "The distance to the next band is the least at one k-point, among the states within 0.1 eV of the edge.", "Spin–orbit coupling on its heavy atoms can change the masses markedly."], "caution": "Some of these results are doubtful; see the notes after them.", "values": {"electron_mass_mₑ": 0.3, "electron_masses_by_direction_mₑ": {"in the ab plane": 0.35, "along c": 0.23}, "electron_density_of_states_mass_mₑ": 0.3, "effective_density_of_conduction_states_at_300_K_per_cm3": 4.1e+18, "conduction_bottom_at": "Γ", "distance_to_the_next_conduction_band_eV": "over 5", "hole_mass_mₑ": 0.68, "hole_masses_by_direction_mₑ": {"in the ab plane": 1.4, "along c": 0.34}, "hole_density_of_states_mass_mₑ": 1.3, "effective_density_of_valence_states_at_300_K_per_cm3": 3.6e+19, "valence_top_at": "A", "distance_to_the_next_valence_band_eV": 0.1}, "structure": {"cell": {"a": 4.612, "c": 5.192}, "sites": [["Rb", "1a", 0, 0, 0], ["Hg", "1d", 0.5, 0.5, 0.5], ["Cl", "1c", 0.5, 0.5, 0], ["F", "2e", 0, 0.5, 0.5]], "relaxed_in": "r²SCAN", "starting_structure": "a calculated one from the Alexandria database"}, "ground_state": {"method": "r²SCAN", "program": "dft", "energy_above_hull_meV_per_atom": 61, "magnetic_order": "none"}, "notes_on_the_results": {"notes": ["Electrons, whose edge lies at Γ: 0.35 mₑ in the ab plane and 0.23 along c, with a harmonic mean of 0.30. Their density-of-states mass, with all bands and valleys, is 0.30 mₑ. At the edge's own wavevector, the next band lies 5.60 eV higher. Among the states within 0.1 eV of the edge, that vertical distance falls to about 5.52 eV.", "The gap of these bands, 0.76 eV, is well under HSE06's with spin–orbit coupling, 1.60, so a light band's mass is probably too light.", "The remaining notes are on the crystal's structure and ground state.", "At its size, the gap in r²SCAN is typically 20 to 40% too narrow, by our tests, and can be under half the real one."], "on_the_method": {"known_error": "These bands' gap is far from HSE06's, which our tests don't cover, and a light band's mass can then be off by a factor of two or more."}}, "run_times": {"this_property": ["r²SCAN single point with band energies, 6 runs (5 atoms, 192 k-points): from 10 s (bands at 60 k-points) to 19 s (bands at 320 k-points) on 4 vCPUs (Intel Xeon), summing to 75 s.", "BoltzTraP2, band interpolation and Boltzmann transport (5 atoms, 3 bands, 663 irreducible k-points): 27 s on 4 vCPUs (Intel Xeon).", "Together these used 6.8 vCPU-minutes."]}}